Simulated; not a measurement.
{"formula": "RbCdRhBr6", "space_group": "P312", "property": "band gap", "method": {"name": "HSE06, without phonons or spin–orbit coupling, but for the values that name the coupling", "program": "dft", "known_error": "In our tests on 13 compounds of Ru, Rh or Os without moments, to which it gave under 2.3 eV, HSE06's gap was always wider than the measured one, by 0.35 eV on average."}, "notes": ["If this gap lies between the filled and the empty d levels of Rh, excitations within that shell can absorb light far below it.", "HSE06's band edges were sought on its k-mesh, at points where the ground state's bands lie at or near their edges, and where its own levels pointed to a narrower gap. So a place that symmetry doesn't fix is usually taken from those bands, and is only rough.", "Coordinates of k are in the reciprocal axes of the conventional cell."], "values": {"band_gap_eV": 3.16, "gap_type": "indirect", "valence_top_at": "M", "conduction_bottom_at": "near k = (0.67, −0.33, 0.25)", "least_direct_gap_eV": 3.2, "least_direct_gap_at": "near k = (0.6, −0.3, 0.1)", "band_gap_with_spin_orbit_eV": 3.12}, "structure": {"cell": {"a": 6.809, "c": 7.494}, "sites": [["Rb", "1a", 0, 0, 0], ["Cd", "1d", "1/3", "2/3", 0.5], ["Rh", "1f", "2/3", "1/3", 0.5], ["Br", "6l", 0.3775, 0.0302, 0.6954]], "relaxed_in": "r²SCAN+rVV10", "starting_structure": "a calculated one from the Alexandria database"}, "ground_state": {"method": "r²SCAN+rVV10", "program": "dft", "energy_above_hull_meV_per_atom": 60, "band_gap_eV": 2.0, "magnetic_order": "none"}, "notes_on_the_results": {"notes": ["The gap with spin–orbit coupling is HSE06's, less the 0.04 eV that the coupling takes from the gap in r²SCAN on this structure."]}, "run_times": {"this_property": ["HSE06 single point with band energies (9 atoms, 48 k-points, bands at 5 k-points): 39 s on 16 vCPUs (AMD EPYC).", "r²SCAN single point, 2 runs (9 atoms): 8 s (48 k-points) and 18 s (150 k-points) on 4 vCPUs (Intel Xeon).", "r²SCAN single point with band energies, 2 runs (9 atoms, 48 k-points): 21 s (bands at 28 k-points) and 23 s (bands at 35 k-points) on 4 vCPUs (Intel Xeon).", "r²SCAN+SOC single point with band energies (9 atoms, 48 k-points, with a search for the band edges over many further k-points): 33 s on 16 vCPUs (Intel Xeon).", "Together these used 24 vCPU-minutes.", "Of these, the runs added for a study of the band edges with spin–orbit coupling (methods run: r²SCAN, r²SCAN+SOC) used 13 vCPU-minutes.", "A calculation may also rest on runs that weren't added for it."]}}